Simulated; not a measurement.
{"formula": "C13H15Cl2NO", "space_group": "P2_1", "property": "effective masses", "method": {"name": "r²SCAN+rVV10 without spin–orbit coupling or phonons, as the bare bands' conductivity masses, averaged over each edge's carriers at 300 K", "program": "The DFT code and BoltzTraP2 26.3.1"}, "notes": ["A carrier's mass is the harmonic mean over directions.", "The distance to the next band is the least at one k-point, among the states within 0.1 eV of the edge.", "A density-of-states mass gives the effective density of states at 300 K, and can lie under the conductivity mass where a band isn't parabolic.", "Values are capped at 50 mₑ. A heavier mass is only rough, and the interpolation's noise can make it far too light.", "Coordinates of k are in the reciprocal axes of the conventional cell.", "The remaining notes are on the crystal's structure and ground state.", "In a crystal of molecules, the gap in r²SCAN+rVV10 was typically 35 to 45% narrower than by G₀W₀ in our tests."], "structure": {"cell": {"a": 8.294, "b": 5.119, "c": 14.743, "beta": 100.35}, "sites": [["C", "2a", -0.0004, 0, 0.3309], ["C", "2a", 0.152, 0.7793, 0.9081], ["C", "2a", 0.1491, 0.7428, 1.0013], ["C", "2a", 0.1638, 0.0712, 0.3886], ["C", "2a", 0.182, 0.9763, 0.4869], ["C", "2a", 0.2469, 0.6171, 0.8627], ["C", "2a", 0.2542, 0.3156, 0.3674], ["C", "2a", 0.24, 0.5424, 0.0498], ["C", "2a", 0.2571, 0.6579, 0.7621], ["C", "2a", 0.3081, 0.0545, 0.3398], ["C", "2a", 0.3399, 0.4203, 0.9125], ["C", "2a", 0.336, 0.3816, 1.0053], ["C", "2a", 0.3652, 0.8901, 0.7486], ["H", "2a", 0.0581, 0.8856, 0.6912], ["H", "2a", 0.0737, 0.869, 0.0355], ["H", "2a", 0.0803, 0.9357, 0.8708], ["H", "2a", 0.0951, 0.0753, 0.5228], ["H", "2a", 0.1599, 0.7662, 0.4882], ["H", "2a", 0.1979, 0.4452, 0.3126], ["H", "2a", 0.2345, 0.5093, 0.1217], ["H", "2a", 0.3049, 0.0142, 0.5248], ["H", "2a", 0.3074, 0.4806, 0.737], ["H", "2a", 0.3055, 0.0707, 0.7635], ["H", "2a", 0.332, 0.4113, 0.4246], ["H", "2a", 0.3855, 0.8984, 0.6776], ["H", "2a", 0.4169, 0.2958, 0.8787], ["H", "2a", 0.407, 0.2244, 0.0421], ["H", "2a", 0.4834, 0.8751, 0.7945], ["O", "2a", 0.0404, 0.2678, 0.6788], ["N", "2a", 0.0959, 0.6985, 0.7046], ["Cl", "2a", 0.2737, 0.9728, 0.222], ["Cl", "2a", 0.4947, 0.9219, 0.3985]], "relaxed_in": "r²SCAN+rVV10", "starting_structure": "a measured one from the Crystallography Open Database"}, "values": {"electron_mass_mₑ": 10, "electron_masses_by_direction_mₑ": {"along b": 5.3, "at 3° from the normal to the bc plane": 13, "at 3° from c": 40}, "electron_density_of_states_mass_mₑ": 8.6, "effective_density_of_conduction_states_at_300_K_per_cm3": 6.3e+20, "conduction_bottom_at": "near k = (0.33, 0, −0.5)", "distance_to_the_next_conduction_band_eV": 0.0, "hole_mass_mₑ": 3.7, "hole_masses_by_direction_mₑ": {"along b": 1.3, "along a": "over 50", "normal to the ab plane": "over 50"}, "hole_density_of_states_mass_mₑ": 8.6, "effective_density_of_valence_states_at_300_K_per_cm3": 6.3e+20, "valence_top_at": "zone-boundary point k = (0, 0.5, 0.5)", "distance_to_the_next_valence_band_eV": 0.0}, "ground_state": {"method": "r²SCAN+rVV10", "program": "dft", "energy_above_hull_meV_per_atom": 219, "magnetic_order": "none"}, "notes_on_the_results": {"notes": ["Holes, whose edge lies at the zone-boundary point k = (0, 0.5, 0.5): 1.26 mₑ along b, 85 along a and 4800 normal to the ab plane, with a harmonic mean of 3.72. Their density-of-states mass, with all bands and valleys, is 8.57 mₑ. Two bands meet at the edge, to within 5 meV.", "The remaining notes are on the crystal's structure and ground state.", "Its volume ends 8% smaller than in the measured structure from which it began. The calculation leaves out thermal and zero-point expansion."], "on_the_method": {"known_error": "We have no test on crystals of molecules or on bands as narrow as its electrons' and holes', whose masses depend strongly on the functional, and whose real carriers often hop as small polarons."}}, "run_times": {"this_property": ["r²SCAN+rVV10 single point with band energies, 6 runs (64 atoms, 18 k-points): from 9 s (bands at 2 k-points) to 4.6 min (bands at 200 k-points) on 16 vCPUs, summing to 9.5 min.", "BoltzTraP2, band interpolation and Boltzmann transport (64 atoms, 8 bands, 359 irreducible k-points): 3 s on 4 vCPUs (AMD EPYC).", "Together these used 2.5 vCPU-hours."]}}